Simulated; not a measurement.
{"formula": "UTi2O6", "space_group": "C2/m", "property": "orbital make-up of the electronic states", "method": {"name": "r²SCAN+U (U = 1 eV on uranium and 1.4 eV on Ti), with Löwdin's projections of the states", "program": "dft", "known_error": "We haven't tested it with a U on an f shell, and without a U another choice of orbitals often changes a share by 10 to 60% of itself, and typically moves a centre by 0.1 eV, or by 0.3 for an early metal's d and 0.7 for a metal's p."}, "notes": ["The DFT code projects the states on free atoms' orbitals, made orthogonal by Löwdin's method, and our own script averages over energy, so counts and shares are approximate.", "A shell's centre is the mean energy of the middle 80% of its filled states, over all its element's atoms, and its marks are the means around their 10% and 90% points. Its count includes its share of the bonds, so a formally empty shell has one too.", "What a shell has below the lowest energy that is counted, as in the 2s bands of N, O and F, is left out, so its count can be short.", "Energies are from the valence-band top, and states are counted down to −12 eV. A shell may have gaps between its marks, so its centre is a mean and needn't be a level. Weight in a distant band can pull a mark far out, and the centre too.", "The U lowers the filled states of the shell that it acts on and raises the empty ones, so these figures depend on its size.", "In reality the 5f states of U are much changed by spin–orbit coupling and by correlation, which are left out, so their figures are only a rough guide.", "The shares of the highest filled and the lowest empty state are means over any states that are degenerate with them. Those within 0.3 eV can differ, since a flatter band nearby can outweigh that state.", "The rest of the states lies in shells that aren't named, such as most elements' outer s, or in no orbital, as between the atoms. Most metals' empty p shells aren't projected on, so their neighbours' counts and shares take in part of that weight.", "The d shell of U is wide enough to take in part of the neighbours' states, so its weight in the filled states can be too high.", "The remaining notes are on the crystal's structure and ground state.", "The ground state's moments on uranium are the spins alone, without the orbital moments that spin–orbit coupling brings. The real moments on uranium, and their order, may be quite different, or they may vanish.", "In our tests on UO₂, CeO₂ and CeF₃, the gap in r²SCAN+U was about 1 to 3 eV too narrow (against the measured gaps in Chen and Kaltsoyannis, J. Phys. Chem. C 126, 11426, 2022; Lukens et al., Chemical Science, 2023; and Itoh et al., Journal of Luminescence, 2009).", "With spin–orbit coupling a gap in r²SCAN+U is usually too narrow, so it needn't be nearer the real one than the gap without.", "r²SCAN+U can choose the wrong magnetic order, or give one to a crystal that really has none."], "caution": "The crystal's structure or ground state is in some doubt; see the notes after the results.", "values": {"filled_shells": {"U 6d": {"electrons_per_atom": 1.3, "centre_eV": -5.23, "lower_mark_eV": -6.3, "upper_mark_eV": -3.4}, "U 5f": {"electrons_per_atom": 2.7, "centre_eV": -1.12, "lower_mark_eV": -4.4, "upper_mark_eV": -0.1}, "Ti 3d": {"electrons_per_atom": 1.9, "centre_eV": -5.24, "lower_mark_eV": -6.4, "upper_mark_eV": -3.5}, "O 2p": {"electrons_per_atom": 4.8, "centre_eV": -4.36, "lower_mark_eV": -6.2, "upper_mark_eV": -2.8}}, "shares_within_0.3_eV_of_the_valence_band_top_percent": {"U 5f": 90, "O 2p": 7, "Ti 3d": 2, "the rest": 1}, "shares_within_0.3_eV_of_the_conduction_band_bottom_percent": {"Ti 3d": 68, "U 5f": 24, "O 2p": 5, "U 6d": 1, "the rest": 2}, "shares_of_the_highest_filled_state_percent": {"U 5f": 87, "O 2p": 11, "Ti 3d": 1, "the rest": 1}, "shares_of_the_lowest_empty_state_percent": {"Ti 3d": 91, "O 2p": 4, "U 6d": 4}, "other_spins_edge_below_the_valence_band_top_eV": 2.37, "other_spins_edge_above_the_conduction_band_bottom_eV": 0.04, "top_and_bottom_have_opposite_spins": false}, "structure": {"cell": {"a": 9.867, "b": 3.792, "c": 6.914, "beta": 118.93}, "sites": [["U", "2a", 0, 0, 0], ["Ti", "4i", 0.1778, 0, 0.6102], ["O", "4i", 0.0235, 0, 0.6929], ["O", "4i", 0.2796, 0, 0.4052], ["O", "4i", 0.348, 0, 0.8947]], "relaxed_in": "r²SCAN+U (U = 1 eV on uranium and 1.4 eV on Ti)", "starting_structure": "a measured one from the Crystallography Open Database"}, "ground_state": {"method": "r²SCAN+U", "program": "dft", "energy_above_hull_meV_per_atom": 0, "magnetic_order": "ferromagnetic", "kind_of_order_is_decided_in_this_method": false}, "notes_on_the_results": {"notes": ["The remaining notes are on the crystal's structure and ground state.", "The magnetic order is undecided, since the lowest states are too close to rank with confidence.", "The gap depends on the order: in r²SCAN+U and on the same k-points, another state, with opposed spins and no net moment, has a gap that is 0.06 eV wider.", "The electrons with a U may settle in several states, and this is the lowest that a search found in this cell."]}, "run_times": {"this_property": ["r²SCAN+U single point with density of states (9 atoms, 8×8×8 k-mesh, 17×17×17 k-mesh for the density of states, spin-polarised): 2.6 min on 16 vCPUs (Intel Xeon)."]}}